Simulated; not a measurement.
{"formula": "Sr6ZrO8", "space_group": "Fm-3m", "property": "vacancy", "of": {"defect": "O vacancy", "site": ["O", "24e", 0.211, 0, 0], "charge": 0}, "method": {"name": "r²SCAN supercell, relaxed in a fixed cell", "program": "dft", "known_error": "In 25 pure metals the vacancy's energy was 0.3 eV from the measured one on average and up to 1.1 eV off, and O's in twelve oxides 0.8 eV and up to 1.9; no alloy or metallic compound was checked, and of magnetic compounds only two oxides, whose O vacancies were 0.3 and 0.9 eV too high."}, "notes": ["It is in a supercell of 60 atoms that repeats every 10.1 Å.", "In the compound the chemical potential of O is at most its element's, and wherever it is lower, the vacancy costs less by as much.", "Only the neutral defect was calculated, though in a crystal with a gap a charged one may cost less.", "An element's sites are numbered in the order in which the structure lists them.", "The remaining notes are on the crystal's structure and ground state.", "The gap in r²SCAN is typically 20 to 30% too narrow, by our tests."], "structure": {"cell": {"a": 10.145}, "sites": [["Sr", "24d", 0, 0.25, 0.25], ["Zr", "4a", 0, 0, 0], ["O", "8c", 0.25, 0.25, 0.25], ["O", "24e", 0.211, 0, 0]], "relaxed_in": "r²SCAN", "starting_structure": "a calculated one from the Alexandria database"}, "values": {"formation_energy_with_its_atom_put_in_its_element_eV": 6.82, "the_same_with_no_atom_moved_eV": 7.01, "element_as": "O₂ molecules", "change_of_net_moment_muB": 0.0}, "ground_state": {"method": "r²SCAN", "program": "dft", "energy_above_hull_meV_per_atom": 19, "magnetic_order": "none"}, "notes_on_the_results": {"notes": ["Of the sites that DFT relaxed, the cheapest is O2.", "Relaxing moves the nearest atoms: 1 Zr by 0.11 Å outwards; 4 Sr by 0.06 Å outwards.", "The crystal's gap in r²SCAN is 4.33 eV, and the vacancy leaves 2.0 electrons in it, about 3.4 eV above the valence band.", "A learned potential (PET-OMat) gave DFT its first guesses, and found no other low minimum by pushing the atoms around this vacancy. Also relaxed: O1, 0.33 eV higher (its largest move is Sr's 0.05 Å and its highest filled level lies about 3.3 eV above the valence band)."]}, "run_times": {"this_property": ["The learned potential PET-OMat, relaxations of a supercell with a vacancy (59 atoms, 2 defect positions): 22 s on 16 vCPUs (AMD EPYC).", "r²SCAN relaxation in a fixed cell, 3 runs (2×2×2 k-mesh): from 10 s (59 atoms, 4 steps) to 22 s (60 atoms, 5 steps) on 16 vCPUs, summing to 45 s.", "r²SCAN single point, 3 runs (59 atoms): from 28 s (3×3×3 k-mesh) to 54 s (2×2×2 k-mesh, spin-polarised) on 16 vCPUs (Intel Xeon), summing to 2.0 min.", "r²SCAN single point, 6 runs: from 5 s (15 atoms, 32 k-points) to 92 s (59 atoms, 2×2×2 k-mesh, spin-polarised) on 4 vCPUs (Intel Xeon), summing to 4.1 min.", "Together these used 66 vCPU-minutes.", "Its runs, timed or not, include those on the perfect crystal, but not any shared ones behind its element's energy."]}}